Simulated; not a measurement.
{"formula": "HfMnCu4", "space_group": "F-43m", "property": "orbital make-up of the electronic states", "method": {"name": "r²SCAN, with Löwdin's projections of the states", "program": "our DFT code", "known_error": "In our tests on 61 crystals, our DFT code and VASP agreed within 0.05 eV on a centre and 1 point on a share nine times in ten, but another choice of orbitals often changes a share by 10 to 60% of itself, and typically moves a centre by 0.1 eV, or by 0.3 for an early metal's d and 0.7 for a metal's p."}, "notes": ["Our DFT code projects the states on free atoms' orbitals, made orthogonal by Löwdin's method, and our own script averages over energy, so counts and shares are approximate.", "A shell's centre is the mean energy of the middle 80% of its filled states, over all its element's atoms, and its marks are the means around their 10% and 90% points. Its count includes its share of the bonds, so a formally empty shell has one too.", "Energies are from the Fermi level, and states are counted down to −12 eV, or −17 for Hf 5d. A shell may have gaps between its marks, so its centre is a mean and needn't be a level. Weight in a distant band can pull a mark far out, and the centre too.", "Densities of states are of both spins, and are converged to about 5%, except beside narrow peaks and in dips. Those at the Fermi level are averaged over about 0.1 eV, so beside a steep edge they take in its tail.", "The rest of the states lies in shells that aren't named, such as most elements' outer s, or in no orbital, as between the atoms. Most metals' empty p shells aren't projected on, so their neighbours' counts and shares take in part of that weight.", "These states are calculated without spin–orbit coupling, which would split Hf 5d.", "The remaining notes are on the crystal's structure and ground state.", "r²SCAN can give a metal moments that are too large, or that the real one lacks, and can choose the wrong order."], "caution": "The crystal's structure or ground state is in some doubt; see the notes after the results.", "values": {"filled_shells": {"Hf 5d": {"electrons_per_atom": 3.4, "centre_eV": -2.67, "lower_mark_eV": -5.5, "upper_mark_eV": -0.3}, "Mn 3d": {"electrons_per_atom": 5.4, "centre_eV": -3.49, "lower_mark_eV": -4.9, "upper_mark_eV": -1.7}, "Cu 3d": {"electrons_per_atom": 9.7, "centre_eV": -3.38, "lower_mark_eV": -4.7, "upper_mark_eV": -2.1}}, "states_at_the_fermi_level_per_eV_per_atom": 0.64, "mean_states_per_eV_per_atom_in_ranges_from_the_fermi_level": {"−1.5 to 0 eV": 0.5, "−0.3 to 0 eV": 0.67, "0 to 0.3 eV": 0.58, "0 to 1.5 eV": 0.56}, "shares_at_the_fermi_level_percent": {"Hf 5d": 29, "Cu 3d": 18, "Mn 3d": 15, "the rest": 38}, "states_at_the_fermi_level_per_eV_per_atom_of_its_element": {"Hf 5d": 1.13, "Mn 3d": 0.58, "Cu 3d": 0.17}}, "structure": {"cell": {"a": 6.893}, "sites": [["Hf", "4a", 0, 0, 0], ["Mn", "4c", 0.25, 0.25, 0.25], ["Cu", "16e", 0.6245, 0.6245, 0.6245]], "relaxed_in": "r²SCAN", "starting_structure": "a calculated one from the Alexandria database"}, "ground_state": {"method": "r²SCAN", "program": "our DFT code", "energy_above_hull_meV_per_atom": 29, "magnetic_order": "ferromagnetic", "kind_of_order_is_decided_in_this_method": false}, "notes_on_the_results": {"notes": ["Within 1.5 eV of the Fermi level the density of states, per eV and atom and averaged over about 0.1 eV, is highest (1.09) at +0.60 eV. It stays above half of that from +0.43 to +0.78 eV. Within 1.5 eV of the Fermi level it is lowest (0.29) at +1.00 eV.", "The remaining notes are on the crystal's structure and ground state.", "The magnetic order is undecided, since the lowest states are too close to rank with confidence."]}, "run_times": {"this_property": ["Our DFT code, r²SCAN single point with density of states (6 atoms, 9×9×9 k-mesh, 17×17×17 k-mesh for the density of states, spin-polarised): 2.0 min on 4 vCPUs (Intel Xeon)."]}}